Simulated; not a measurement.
{"reaction": "ZnH(OMe) → ZnH + OMe", "what": "Loss of OMe from hydrido(methoxo)zinc as a radical, in the gas", "ligands": {"OMe": "methoxo"}, "about": "Each species is calculated as one uncharged molecule in vacuum, in its lowest form found, whatever its form in a real solid, liquid or vapour. Molecules are chosen to fill series, and some have never been made.", "series": ["Loss of OMe from MH(OMe) as a radical, in the gas", "Loss of X from ZnHX as a radical, in the gas", "Loss of OMe from Zn(OMe)Z as a radical, in the gas"], "method": {"program": "The DFT code, in Gaussian basis sets, with all electrons and scalar relativity (X2C).", "structures": "Shapes, conformers and spins were searched with the learned potential OrbMol-v2. The lowest few of each spin were then relaxed in PBE0-D3(BJ), which also gave the harmonic vibrations. That used x2c-TZVPPall on C and H, and the energies' basis on other atoms.", "energies": "Single points on those structures, each with a search for lower electronic states, in x2c-TZVPPall (quadruple zeta from K on) with added diffuse functions, and with no counterpoise correction. Open shells are unrestricted, and so is a singlet where that lowers it. Each species has the spin that is lowest in ωB97M-V, which is the main method. ωB97M(2) is a double hybrid.", "CCSD(T)": "On restricted Hartree–Fock orbitals, in x2c-TZVPPall, plus MP2's change on going to x2c-QZVPPall with added diffuse functions. Hf to Hg instead have cc-pwCVTZ-PP and cc-pwCVQZ-PP, with core potentials. The valence is correlated, with any shells just under it, and the rest is frozen. It isn't extrapolated to a complete basis.", "thermal_terms": "An ideal gas at 1 bar, of rigid rotors with PBE0-D3(BJ)'s unscaled harmonic vibrations. The entropy of modes under about 100 cm⁻¹ is damped by Grimme's formula. Only one conformer counts, so entropies and free energies of floppy molecules are rough. All the methods share these terms, and the spin–orbit shift.", "charges_and_bond_orders": "Intrinsic charges and spin populations come from the DFT code's own form of intrinsic atomic orbitals, and bond orders are Wiberg–Mayer indices in similar orbitals.", "spin_orbit_coupling": "Only degenerate radicals' first-order lowering is counted, from their PBE0 orbitals, or for a free atom from the DFT code's built-in PBE atom."}, "check_against_measurements": "This reaction counts as unchecked, as the check had too few cases like it. On 36 measured main-group bond enthalpies (nearly all to H, halogens or alkyls, and none of them to Ga or In), ωB97M-V is off by a mean of 10 kJ/mol (3.1%), and passes the marks that were set beforehand.", "check_of_the_search": "Of 139 random reactions that were searched again, with 2.5 times the effort and other random starts, 0 of 263 species and 2 of 32 saddles came out over 4 kJ/mol lower. The largest fall in a barrier was 41 kJ/mol (13%). The reaction enthalpies moved by a mean of 0.1 kJ/mol (0.04%). That leaves out 1 whose repeat hadn't ended.", "products_less_reactants": {"enthalpy_at_298_K_kJ_per_mol": {"ωB97M-V": 356.6, "PBE0-D3(BJ)": 338.8, "r²SCAN-D4": 341.2, "ωB97M(2)": 367.7, "CCSD(T)": 380.2}, "agreement": "The 5 values agree on its sign. They span 41 kJ/mol, or 12% of ωB97M-V's.", "its_parts_kJ_per_mol": {"ωB97M-V electronic energy": 373.4, "spin–orbit shift": -0.8, "PBE0-D3(BJ) zero-point energy": -20.4, "heating to 298 K": 4.3}, "PBE0-D3(BJ)_entropy_at_298_K_J_per_mol_K": 141, "ωB97M-V_Gibbs_energy_at_1_bar_kJ_per_mol": {"298 K": 315, "500 K": 285, "700 K": 256}, "D3(BJ)_dispersion's_part_of_PBE0's_value_kJ_per_mol": 3.6}, "the_broken_bond_in_PBE0-D3(BJ)": {"ligand": "OMe", "distances_Å": {"Zn–O": 1.759}, "bond_order": 0.38, "relaxed_force_constant_N_per_m": 352, "ligand's_intrinsic_charge_e": -0.76, "ligand's_Bader_charge_e": -0.65, "electronic_energy_to_part_the_unrelaxed_fragments_kJ_per_mol": 365, "their_relaxation_afterwards_kJ_per_mol": {"the rest": -6, "the ligand": -5}}, "ceilings_on_the_rate": {"method": "A rough ceiling, as no path was searched: the equilibrium constant, times the rate at which the two products would rejoin if every collision of hard spheres 5 Å across did so, and at most kT/h. A barrier to rejoining, a change of spin or the need to line up makes the real rate lower, perhaps by powers of ten. It's the forward rate alone, in the high-pressure limit, so a small molecule at a reactor's pressure can be far slower, and a surface far faster. The rates aren't checked against measurements, and an error of 10 kJ/mol changes one 8-fold at 300 °C. The methods share their entropies, whose error can be tenfold too, and isn't in the spread.", "200 °C": {"log10_of_the_rate_per_s": {"ωB97M-V": -22.0, "PBE0-D3(BJ)": -20.0, "r²SCAN-D4": -20.3, "ωB97M(2)": -23.2, "CCSD(T)": -24.6}, "spread_across_methods_in_powers_of_ten": 4.6, "in_ωB97M-V": {"set_by": "the products' parting", "ΔH_kJ_per_mol": 357, "log10_of_the_prefactor_of_exp(−ΔH/RT)_per_s": 17.4}}, "300 °C": {"log10_of_the_rate_per_s": {"ωB97M-V": -15.1, "PBE0-D3(BJ)": -13.5, "r²SCAN-D4": -13.7, "ωB97M(2)": -16.1, "CCSD(T)": -17.3}, "spread_across_methods_in_powers_of_ten": 3.8, "in_ωB97M-V": {"set_by": "the products' parting", "ΔH_kJ_per_mol": 357, "log10_of_the_prefactor_of_exp(−ΔH/RT)_per_s": 17.4}}, "400 °C": {"log10_of_the_rate_per_s": {"ωB97M-V": -10.3, "PBE0-D3(BJ)": -8.9, "r²SCAN-D4": -9.1, "ωB97M(2)": -11.2, "CCSD(T)": -12.1}, "spread_across_methods_in_powers_of_ten": 3.2, "in_ωB97M-V": {"set_by": "the products' parting", "ΔH_kJ_per_mol": 356, "log10_of_the_prefactor_of_exp(−ΔH/RT)_per_s": 17.3}}}, "species": [{"species": "ZnH(OMe)", "name": "hydrido(methoxo)zinc", "formula": "CH4OZn", "spin": "singlet", "starts_relaxed": {"by the learned potential": 32, "by DFT, until clearly higher": 3}, "in_PBE0-D3(BJ)": {"bonds_to_the_centre": [{"ligand": "H", "count": 1, "distances_Å": {"Zn–H": 1.495}, "bond_order": 0.68, "relaxed_force_constant_N_per_m": 244, "ligand's_intrinsic_charge_e": -0.44}, {"ligand": "OMe", "count": 1, "distances_Å": {"Zn–O": 1.759}, "bond_order": 0.38, "relaxed_force_constant_N_per_m": 352, "ligand's_intrinsic_charge_e": -0.76}], "angles_degrees": {"H–Zn–O": [175]}, "centre's_charge_e": {"intrinsic": 1.2, "Bader": 0.94}, "dipole_moment_D": 1.13, "highest_filled_level_eV": -7.35, "orbital_gap_eV": 6.81, "zero_point_energy_kJ_per_mol": 125.3, "entropy_at_298_K_J_per_mol_K": 296, "strongest_harmonic_infrared_bands_[cm⁻¹,km/mol]": [[489, 71], [503, 73], [1149, 205], [2044, 88], [2980, 118]], "atoms_Å": "Zn 0.000 0.000 0.000; H 1.025 -0.947 -0.536; C -1.463 1.716 1.744; O -1.270 1.111 0.498; H -1.622 0.987 2.549; H -0.622 2.358 2.038; H -2.355 2.349 1.696"}}, {"species": "ZnH", "name": "zinc monohydride", "formula": "HZn", "spin": "doublet", "⟨S²⟩_in_ωB97M-V": 0.756, "starts_relaxed": {"by the learned potential": 8, "by DFT, until clearly higher": 1}, "in_PBE0-D3(BJ)": {"bonds_to_the_centre": [{"ligand": "H", "count": 1, "distances_Å": {"Zn–H": 1.599}, "bond_order": 0.59, "relaxed_force_constant_N_per_m": 145, "ligand's_intrinsic_charge_e": -0.54}], "centre's_charge_e": {"intrinsic": 0.54, "Bader": 0.32}, "centre's_intrinsic_spin_population": 0.54, "dipole_moment_D": 0.49, "highest_filled_level_eV": -5.47, "orbital_gap_eV": 3.16, "zero_point_energy_kJ_per_mol": 9.4, "entropy_at_298_K_J_per_mol_K": 204, "strongest_harmonic_infrared_bands_[cm⁻¹,km/mol]": [[1575, 178]], "atoms_Å": "Zn 0.000 0.000 0.000; H -1.233 0.413 0.929"}}, {"species": "OMe", "name": "methoxyl radical", "formula": "CH3O", "smiles": "C[O]", "spin": "doublet", "⟨S²⟩_in_ωB97M-V": 0.754}], "run_times": ["search over shapes, conformers and spins, with the learned potential OrbMol-v2, 3 runs (2 to 7 atoms): 16 to 37 s each on 4 vCPUs (AMD EPYC).", "PBE0-D3(BJ) relaxations and vibrations, in the DFT code, 3 runs (2 to 7 atoms): 15 to 137 s each on 4 vCPUs (AMD EPYC).", "single points in four functionals, with PBE0's charges and bond orders, in the DFT code, 3 runs (2 to 7 atoms): 15 to 52 s each on 4 vCPUs (AMD EPYC).", "CCSD(T) in a triple-zeta basis, and MP2 in a quadruple-zeta one, in the DFT code (7 atoms): 21 s on 8 vCPUs (AMD EPYC).", "CCSD(T) in a triple-zeta basis, and MP2 in a quadruple-zeta one, in the DFT code, 2 runs (2 to 5 atoms): 11 to 16 s each on 4 vCPUs (AMD EPYC).", "PBE0-D3(BJ) single points of the two unrelaxed fragments, in the DFT code (5 atoms): 7 s on 4 vCPUs (AMD EPYC)."]}